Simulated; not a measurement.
{"formula": "ZnGa3", "space_group": "Pm-3m", "property": "orbital make-up of the electronic states", "method": {"name": "r²SCAN, with Löwdin's projections of the states", "program": "our DFT code", "known_error": "In our tests on 61 crystals, our DFT code and VASP agreed within 0.05 eV on a centre and 1 point on a share nine times in ten, but another choice of orbitals often changes a share by 10 to 60% of itself, and typically moves a centre by 0.1 eV, or by 0.3 for an early metal's d and 0.7 for a metal's p."}, "notes": ["Our DFT code projects the states on free atoms' orbitals, made orthogonal by Löwdin's method, and our own script averages over energy, so counts and shares are approximate.", "A shell's centre is the mean energy of the middle 80% of its filled states, over all its element's atoms, and its marks are the means around their 10% and 90% points. Its count includes its share of the bonds, so a formally empty shell has one too.", "In our tests against measurement (in arXiv:1505.05245 and arXiv:2007.11150), r²SCAN put the d states of Zn and Cd 1.6 to 3.2 eV too high.", "Energies are from the Fermi level, and states are counted down to −17 eV. A shell may have gaps between its marks, so its centre is a mean and needn't be a level. Weight in a distant band can pull a mark far out, and the centre too.", "Densities of states are of both spins, and are converged to about 5%, except beside narrow peaks and in dips. Those at the Fermi level are averaged over about 0.1 eV, so beside a steep edge they take in its tail.", "The rest of the states lies in shells that aren't named, such as most elements' outer s, or in no orbital, as between the atoms. Most metals' empty p shells aren't projected on, so their neighbours' counts and shares take in part of that weight."], "caution": "The crystal's structure or ground state is in some doubt; see the notes after the results.", "values": {"filled_shells": {"Zn 3d": {"electrons_per_atom": 10.0, "centre_eV": -7.76, "lower_mark_eV": -8.0, "upper_mark_eV": -7.4}, "Ga 4s": {"electrons_per_atom": 1.3, "centre_eV": -5.55, "lower_mark_eV": -10.3, "upper_mark_eV": -1.0}, "Ga 4p": {"electrons_per_atom": 2.1, "centre_eV": -4.48, "lower_mark_eV": -9.3, "upper_mark_eV": -0.8}}, "states_at_the_fermi_level_per_eV_per_atom": 0.3, "mean_states_per_eV_per_atom_in_ranges_from_the_fermi_level": {"−1.5 to 0 eV": 0.34, "−0.3 to 0 eV": 0.31, "0 to 0.3 eV": 0.29, "0 to 1.5 eV": 0.35}, "shares_at_the_fermi_level_percent": {"Ga 4p": 56, "Ga 4s": 27, "Zn 3d": 1, "the rest": 16}, "states_at_the_fermi_level_per_eV_per_atom_of_its_element": {"Zn 3d": 0.01, "Ga 4s": 0.1, "Ga 4p": 0.22}}, "structure": {"cell": {"a": 4.072}, "sites": [["Zn", "1a", 0, 0, 0], ["Ga", "3c", 0, 0.5, 0.5]], "relaxed_in": "r²SCAN", "starting_structure": "a calculated one from the Alexandria database"}, "ground_state": {"method": "r²SCAN", "program": "our DFT code", "energy_above_hull_meV_per_atom": 129, "magnetic_order": "none"}, "notes_on_the_results": {"notes": ["Within 1.5 eV of the Fermi level the density of states, per eV and atom and averaged over about 0.1 eV, is highest (0.39) at −0.75 eV. Within 1.5 eV of the Fermi level it is lowest (0.28) at −1.40 eV.", "The remaining notes are on the crystal's structure and ground state.", "Only estimates put some other structures of this formula higher, so one may still be lower. They rest on stored DFT results in ABINIT's r²SCAN, shifted by a fit to the scale of our DFT code's r²SCAN. Only the shift depends on structures that a learned potential relaxed."]}, "run_times": {"this_property": ["Our DFT code, r²SCAN single point with density of states (4 atoms, 9×9×9 k-mesh, 16×16×16 k-mesh for the density of states): 15 s on 4 vCPUs (Intel Xeon)."]}}